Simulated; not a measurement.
{"material": "amorphous SiO₂/largely crystalline HfO₂ with an oxide layer of 75% Ba and 25% Y", "family": "dipole layers between amorphous silica and largely crystalline hafnia", "design": {"dopant": "Ba", "codopant": "Y", "share": 25}, "added_cations_1e14_per_cm2": {"Ba": 5.44, "Y": 1.81}, "method": "Learned potentials made this structure. NEP89 quenched the two films, and PET-MAD relaxed them, and then, with every mass set to 25 u, melted the middle of the stack at 5000 K, held it at 3200 K for 4.5 ps, cooled it to 1400 K in 9 ps and then to 100 K, and relaxed it. r²SCAN at 500 eV (PAW, Γ point, dipole correction) then relaxed it for up to 12 steps, towards 0.12 eV/Å. Atoms tagged 0 stayed where the potentials put them, and those tagged 2 moved as one body. The undoped stacks' and crystalline oxides' values were calculated beforehand in the DFT code, with the same PAW files. A threshold shift is the vacuum step of a blank, which is the same stack with a layer of HfO₂, less this stack's.", "check_against_measurements": "This method missed its check: for six elements, differences between mean shifts were 0.32 V off, where 0.25 was allowed and predicting no change gives 0.44. That supports a large change's direction, and not its size. The other quantities are unchecked. No measured shift was compared for Ba. Measured with Y alone, in other stacks: −0.14 V for 0.1 nm of its oxide, and −0.22 V for 0.7 nm (Zheng et al., IEEE Transactions on Electron Devices, 2022).", "limits": "There is no silicon channel, gate metal or fixed charge, and the layer was put at the interface by hand. The potentials have no explicit long-range electrostatics. PET-MAD's energies favour large dipoles more than r²SCAN's do, so it probably exaggerates differences between layers. The slab's free faces can set its gap. The melt's height is fixed by an assumed volume for each oxide, which the added thickness mostly repeats.", "note": "This is one small glass. Its step scatters from glass to glass by 0.6 to 1.2 V, depending on the layer, so only the mean of many is a prediction. A state's shares are as the DFT code divides it among the atoms, and another division would give other shares.", "zero_of_the_shifts": "The blank only adds HfO₂ to HfO₂, which should shift nothing, yet its vacuum step lies 0.26 ± 0.05 V from that of the stack with no layer, for an unknown cause. So the zero of these shifts is unsure by about that much, and those from the blank were mostly more negative than the measured ones.", "threshold_shift_of_all_cells_V": {"mean": -1.22, "standard_error": 0.086, "cells": 128, "mean_from_the_stack_with_no_layer": -0.955}, "r2SCAN": {"vacuum_step_hafnia_less_silica_eV": -0.936, "slab_gap_eV": 4.41, "highest_filled_state_shares": {"Si": 0.0, "O": 0.92, "Hf": 0.03, "Ba": 0.05, "Y": 0.0}, "lowest_empty_state_shares": {"Si": 0.02, "O": 0.5, "Hf": 0.31, "Ba": 0.16, "Y": 0.01}, "threshold_shift_V": -0.436, "largest_force_left_eV_per_angstrom": 0.248, "dopants": {"Ba": {"effective_coordination_number": 5.83, "oxygen_bond_angstrom": 2.713, "share_of_its_oxygens_on_Si": 0.45, "share_of_its_oxygens_on_Hf": 0.5}, "Y": {"effective_coordination_number": 4.84, "oxygen_bond_angstrom": 2.226, "share_of_its_oxygens_on_Si": 0.56, "share_of_its_oxygens_on_Hf": 0.33}}, "Si_O_Si_bridges": 44, "oxygens_on_one_Si": 8, "O_O_bonds": 0}, "structure_from_the_learned_potentials": {"cell_angstrom": [10.5, 10.5, 29.0], "elements": "Si Si Si O Si O Si O O O O Si Si Si Si O O Si O Si Si O O Si O Si O O Si O O Si O Si O Si Si O Si Si Si O O O O O O O O Si O O O O Si O O O O O O O O O O O O O O O O O O Hf Hf O O O O O O O O O Hf O O O O O O O O Hf O O O Hf O Hf O O Hf O Hf Hf Hf O O O Hf O O Hf Hf O O Hf O O Hf Hf O O O Hf Hf O O Hf Hf O Hf O O O O Hf Hf O O Hf O O Ba O Y O O O O O Ba Y Ba Ba Ba O Ba O O", "tags": "10111100011101110101110110100110100001000111000001010100100100000101011121111211211122212221211122121122112222222211222211212111121121211212122111111111111111111", "positions_angstrom": [[4.016, 9.365, 12.719], [4.583, 10.281, 5.998], [8.747, 8.239, 11.796], [0.854, 0.885, 10.994], [10.223, 10.415, 10.382], [8.561, 2.269, 12.145], [7.96, 3.932, 8.384], [3.571, 0.845, 5.24], [2.392, 4.998, 7.502], [4.558, 6.354, 11.883], [5.725, 6.956, 9.528], [9.222, 5.851, 13.356], [2.43, 1.911, 5.757], [4.056, 4.861, 12.334], [4.764, 2.585, 10.511], [2.98, 0.405, 9.558], [4.439, 0.126, 7.601], [4.418, 7.197, 10.493], [9.932, 1.533, 7.256], [8.946, 3.633, 11.415], [1.09, 4.052, 12.623], [5.294, 10.125, 13.438], [4.771, 2.489, 8.778], [2.494, 0.888, 11.014], [5.771, 1.482, 11.034], [3.667, 1.329, 8.402], [3.163, 6.654, 9.598], [2.744, 3.464, 5.329], [8.448, 7.494, 6.555], [7.269, 8.576, 12.223], [3.195, 2.333, 11.066], [3.612, 7.319, 6.285], [4.32, 8.681, 11.214], [7.721, 10.218, 5.816], [0.664, 5.128, 5.636], [2.115, 6.365, 8.333], [6.062, 6.389, 8.023], [0.09, 3.769, 11.369], [2.249, 4.91, 5.877], [8.604, 1.15, 8.11], [9.87, 1.815, 5.652], [4.945, 4.03, 11.211], [0.334, 9.168, 9.556], [9.044, 7.487, 10.389], [9.361, 3.34, 5.315], [0.924, 1.578, 5.188], [7.606, 2.42, 7.925], [9.434, 7.773, 7.832], [8.337, 8.736, 5.514], [10.153, 7.705, 9.23], [4.711, 6.505, 7.163], [1.376, 2.838, 13.617], [7.852, 10.403, 7.429], [9.44, 9.777, 11.693], [9.651, 4.77, 6.058], [9.295, 4.494, 7.631], [0.696, 6.486, 9.097], [6.132, 10.405, 5.471], [3.072, 6.178, 5.229], [0.207, 5.161, 13.559], [4.128, 8.732, 5.699], [7.008, 7.414, 7.248], [8.808, 6.131, 5.724], [6.715, 4.896, 8.013], [2.352, 7.602, 7.294], [8.373, 5.86, 14.695], [8.712, 0.802, 5.073], [3.373, 8.423, 13.865], [2.51, 1.845, 7.384], [9.067, 0.741, 9.606], [9.578, 7.402, 12.921], [8.308, 3.855, 9.944], [8.674, 1.649, 23.854], [3.171, 6.909, 19.73], [8.409, 10.434, 19.695], [7.105, 6.724, 18.141], [4.619, 10.213, 18.298], [8.644, 3.4, 21.899], [4.483, 3.612, 18.206], [2.075, 5.196, 20.022], [0.99, 8.635, 23.927], [4.586, 8.547, 20.23], [7.292, 5.118, 20.116], [4.585, 6.81, 18.248], [4.799, 5.137, 22.384], [8.678, 8.642, 23.863], [8.642, 10.388, 21.907], [1.753, 3.132, 18.625], [5.919, 3.391, 22.087], [3.429, 1.642, 23.866], [8.647, 6.899, 21.898], [4.32, 1.668, 20.104], [0.674, 6.894, 22.098], [3.273, 3.542, 19.809], [5.19, 1.585, 16.408], [5.786, 8.639, 16.28], [3.43, 8.632, 23.854], [7.388, 6.89, 23.48], [2.044, 8.639, 19.882], [10.054, 5.146, 22.385], [7.006, 3.454, 18.122], [8.041, 0.627, 14.314], [7.383, 3.395, 23.48], [3.395, 6.871, 21.906], [8.48, 6.904, 19.749], [3.351, 10.228, 19.832], [10.054, 8.64, 22.396], [3.389, 10.394, 21.909], [3.39, 3.382, 21.9], [3.428, 5.128, 23.86], [10.055, 1.643, 22.392], [0.988, 1.643, 23.922], [0.985, 5.143, 23.918], [7.386, 10.392, 23.488], [5.853, 8.462, 18.283], [0.879, 4.84, 16.532], [0.667, 3.393, 22.101], [2.139, 10.389, 23.497], [6.239, 8.638, 23.911], [0.668, 10.39, 22.114], [8.417, 3.358, 19.78], [5.919, 5.154, 18.677], [6.233, 5.142, 23.909], [1.04, 8.94, 16.522], [8.675, 5.15, 23.85], [0.644, 5.14, 18.491], [5.758, 1.717, 18.36], [7.212, 1.646, 19.944], [9.808, 1.65, 20.2], [2.138, 6.885, 23.49], [0.566, 8.578, 18.418], [0.676, 1.684, 16.27], [4.798, 1.642, 22.389], [9.774, 8.628, 20.246], [6.236, 1.648, 23.913], [9.802, 5.125, 20.212], [7.304, 8.698, 19.718], [4.806, 8.636, 22.387], [0.42, 1.602, 18.205], [5.914, 10.392, 22.103], [9.704, 3.401, 18.212], [2.138, 3.389, 23.488], [5.92, 6.887, 22.089], [4.596, 5.163, 20.27], [9.164, 3.632, 15.759], [1.861, 6.842, 18.138], [6.553, 0.072, 15.676], [9.86, 6.886, 18.274], [9.811, 10.322, 18.255], [2.85, 10.491, 12.315], [1.973, 0.368, 18.564], [8.445, 4.989, 12.226], [3.151, 10.171, 16.097], [7.165, 0.457, 12.285], [1.534, 6.911, 15.2], [2.934, 3.378, 15.814], [0.046, 0.667, 13.936], [4.379, 4.719, 13.897], [5.974, 6.982, 14.21], [7.126, 0.178, 17.866], [2.428, 4.82, 12.116]]}, "structure_after_r2SCAN": {"cell_angstrom": [10.5, 10.5, 29.0], "elements": "Si Si Si O Si O Si O O O O Si Si Si Si O O Si O Si Si O O Si O Si O O Si O O Si O Si O Si Si O Si Si Si O O O O O O O O Si O O O O Si O O O O O O O O O O O O O O O O O O Hf Hf O O O O O O O O O Hf O O O O O O O O Hf O O O Hf O Hf O O Hf O Hf Hf Hf O O O Hf O O Hf Hf O O Hf O O Hf Hf O O O Hf Hf O O Hf Hf O Hf O O O O Hf Hf O O Hf O O Ba O Y O O O O O Ba Y Ba Ba Ba O Ba O O", "tags": "10111100011101110101110110100110100001000111000001010100100100000101011121111211211122212221211122121122112222222211222211212111121121211212122111111111111111111", "positions_angstrom": [[4.19, 9.304, 12.6], [4.583, 10.281, 5.998], [8.785, 8.212, 11.777], [0.919, 0.854, 11.012], [10.287, 10.423, 10.358], [8.453, 2.49, 12.247], [7.96, 3.932, 8.384], [3.571, 0.845, 5.24], [2.392, 4.998, 7.502], [4.539, 6.294, 11.798], [5.769, 6.925, 9.523], [9.453, 5.873, 13.336], [2.43, 1.911, 5.757], [4.068, 4.769, 12.148], [4.902, 2.513, 10.476], [2.978, 0.432, 9.563], [4.439, 0.126, 7.601], [4.448, 7.176, 10.439], [9.932, 1.533, 7.256], [8.923, 3.742, 11.392], [1.144, 3.984, 12.391], [5.418, 10.171, 13.264], [4.771, 2.489, 8.778], [2.561, 0.834, 11.068], [5.999, 1.454, 10.865], [3.667, 1.329, 8.402], [3.18, 6.661, 9.563], [2.744, 3.464, 5.329], [8.448, 7.494, 6.555], [7.322, 8.5, 12.256], [3.427, 2.181, 11.212], [3.612, 7.319, 6.285], [4.442, 8.674, 11.084], [7.721, 10.218, 5.816], [0.664, 5.128, 5.636], [2.115, 6.365, 8.333], [6.062, 6.389, 8.023], [0.05, 3.747, 11.208], [2.249, 4.91, 5.877], [8.604, 1.15, 8.11], [9.87, 1.815, 5.652], [5.075, 3.986, 11.112], [0.365, 9.171, 9.516], [9.086, 7.466, 10.379], [9.361, 3.34, 5.315], [0.924, 1.578, 5.188], [7.606, 2.42, 7.925], [9.434, 7.773, 7.832], [8.337, 8.736, 5.514], [10.176, 7.708, 9.214], [4.711, 6.505, 7.163], [1.364, 2.767, 13.383], [7.852, 10.403, 7.429], [9.454, 9.758, 11.626], [9.651, 4.77, 6.058], [9.295, 4.494, 7.631], [0.703, 6.48, 9.099], [6.132, 10.405, 5.471], [3.072, 6.178, 5.229], [0.453, 5.215, 13.323], [4.128, 8.732, 5.699], [7.008, 7.414, 7.248], [8.808, 6.131, 5.724], [6.715, 4.896, 8.013], [2.352, 7.602, 7.294], [8.674, 5.674, 14.685], [8.712, 0.802, 5.073], [3.653, 8.27, 13.702], [2.51, 1.845, 7.384], [9.114, 0.768, 9.609], [9.685, 7.472, 12.933], [8.232, 3.892, 9.95], [8.865, 1.158, 23.432], [3.378, 6.414, 19.304], [8.581, 9.931, 19.288], [7.282, 6.271, 17.746], [4.716, 9.719, 17.893], [8.834, 2.908, 21.477], [4.643, 3.152, 17.796], [2.265, 4.709, 19.558], [1.18, 8.144, 23.505], [4.777, 8.064, 19.807], [7.485, 4.645, 19.694], [4.76, 6.331, 17.79], [4.989, 4.646, 21.962], [8.868, 8.15, 23.441], [8.832, 9.897, 21.485], [1.921, 2.539, 18.313], [6.109, 2.899, 21.665], [3.619, 1.15, 23.444], [8.837, 6.408, 21.476], [4.486, 1.173, 19.688], [0.864, 6.402, 21.676], [3.457, 3.058, 19.399], [5.397, 1.142, 16.084], [5.972, 8.196, 15.903], [3.62, 8.141, 23.432], [7.578, 6.399, 23.058], [2.232, 8.103, 19.533], [10.245, 4.654, 21.963], [7.161, 2.958, 17.76], [8.317, 0.414, 14.191], [7.573, 2.904, 23.058], [3.585, 6.38, 21.484], [8.665, 6.414, 19.325], [3.486, 9.714, 19.438], [10.245, 8.149, 21.975], [3.579, 9.903, 21.487], [3.58, 2.89, 21.478], [3.618, 4.637, 23.438], [10.245, 1.152, 21.97], [1.178, 1.152, 23.5], [1.175, 4.652, 23.496], [7.576, 9.901, 23.066], [6.054, 8.026, 17.912], [1.216, 4.307, 16.175], [0.857, 2.902, 21.679], [2.329, 9.897, 23.075], [6.429, 8.147, 23.489], [0.858, 9.899, 21.692], [8.61, 2.884, 19.345], [6.105, 4.684, 18.263], [6.424, 4.65, 23.487], [1.196, 8.434, 16.085], [8.865, 4.658, 23.429], [0.819, 4.657, 18.073], [5.927, 1.252, 18.028], [7.404, 1.159, 19.554], [9.993, 1.151, 19.77], [2.328, 6.393, 23.069], [0.767, 8.128, 18.035], [0.99, 1.141, 15.897], [4.988, 1.151, 21.968], [9.976, 8.177, 19.807], [6.426, 1.156, 23.491], [9.989, 4.604, 19.79], [7.494, 8.19, 19.372], [4.996, 8.145, 21.965], [0.562, 1.11, 17.821], [6.104, 9.9, 21.681], [9.875, 2.903, 17.741], [2.329, 2.898, 23.066], [6.11, 6.396, 21.667], [4.79, 4.694, 19.852], [9.567, 3.078, 15.092], [2.048, 6.404, 17.729], [6.723, -0.352, 15.344], [10.063, 6.396, 17.881], [9.912, 9.842, 17.768], [2.898, 10.336, 12.3], [2.009, -0.266, 18.218], [8.583, 5.166, 12.153], [3.323, 9.838, 15.794], [7.351, 0.519, 12.199], [2.226, 6.368, 15.072], [3.131, 2.808, 15.378], [0.178, -0.471, 14.154], [4.313, 4.591, 13.726], [6.229, 6.571, 13.978], [7.213, -0.402, 17.564], [2.485, 4.665, 11.777]]}, "run_times": ["melt and quench of 2 cells with the learned potential PET-MAD, 64 runs (161 atoms): 1,936 to 6,638 s each on 4 vCPUs (AMD EPYC, Intel Xeon).", "r²SCAN relaxation, 128 runs (161 atoms): 107 to 960 s each on 16 vCPUs (AMD EPYC, Intel Xeon).", "HSE06 single point, 4 runs (161 atoms): 423 to 945 s each on 16 vCPUs (AMD EPYC, Intel Xeon)."]}